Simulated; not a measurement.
{"formula": "K2CrO4", "space_group": "Pnma", "property": "the electronic and static permittivities, Born charges and optical vibrations at Γ", "method": {"name": "the dielectric response, starting from the crystal as relaxed in revPBE", "program": "our DFT code", "run_in": "revPBE", "as_run": ["Our DFT code calculated the response to a field and the vibrations at Γ by perturbation theory in revPBE, for the relaxed crystal."], "by_quantity": ["birefringence: revPBE, of the electrons alone, at long wavelengths; in size", "refractive index: revPBE, of the electrons alone, at long wavelengths"], "in_general": "Perturbation theory gives the electronic permittivity and, except in most magnets, the Born charges. Where it can't take the ground state's functional, another stands in. Harmonic vibrations give the ions' part. Against measurements, r²SCAN's electronic permittivity was typically 5% off (HSE06's 2%), at worst 31% high or 66% low, and the top frequency 3%. Across 120 crystals, r²SCAN's static permittivity was typically 4% off below 20, and 21% above. Our DFT code gives the electrons' response and force constants. A repeat uses VASP. Our own scripts take slopes where runs give only forces or Berry phases, impose symmetry and sum rules, find the modes, and apply Gonze and Lee's formulas."}, "notes": ["Our DFT code calculated the response to a field and the vibrations at Γ by perturbation theory in revPBE, for the relaxed crystal."], "caution": "Some of these results are doubtful; see the notes after them.", "structure": {"cell": {"a": 8.112, "b": 6.14, "c": 11.328}, "sites": [["K", "4c", -0.0525, 0.25, 0.1769], ["K", "4c", 0.3309, 0.25, 0.9344], ["Cr", "4c", 0.3026, 0.25, 0.6209], ["O", "4c", 0.171, 0.25, 0.5073], ["O", "4c", 0.4935, 0.25, 0.5692], ["O", "8d", 0.2745, 0.0295, 0.7036]], "relaxed_in": "revPBE", "starting_structure": "a measured one from the Crystallography Open Database"}, "values": {"electronic_permittivity": 2.43, "static_permittivity": null, "refractive_index": 1.56, "birefringence": 0.003, "lowest_optical_vibration_at_Γ_in_cm⁻¹": -28, "highest_vibration_at_Γ_without_the_longitudinal_shift_in_cm⁻¹": 917, "highest_vibration_at_Γ_with_the_longitudinal_shift_in_cm⁻¹": 928}, "notes_on_the_results": {"notes": ["Electronic permittivity ε∞, with the ions held: 2.43 along a, 2.43 along b and 2.44 along c, with a mean of 2.43. Well below the gap and above the vibrations, the mean gives a refractive index of 1.560, and the birefringence is 0.003.", "Born charges in e, as means over directions: K1 +1.26 (principal values +1.02, +1.33 and +1.44), K2 +1.23 (principal values +1.05, +1.21 and +1.43), Cr +2.47, O1 −1.27 (principal values −2.44, −0.73 and −0.64), O2 −1.21 (principal values −2.47, −0.62 and −0.55), O3 −1.24 (principal values −2.47, −0.70 and −0.56).", "The static permittivity is too unsure to count as a result. A polar vibration, at 28i cm⁻¹, is too near zero to tell whether the crystal would distort, since for such a vibration a real frequency under 31 cm⁻¹ can't be told from an imaginary one. From the electrons and the real vibrations alone, the static permittivity would be 5.75 along a, 12.5 along b and 9.23 along c, with a mean of 9.18.", "Optical vibrations at Γ, without the longitudinal shift, run from 28i to 917 cm⁻¹, and number 81. The lowest one's kinetic energy is 95% O, and the highest one's 67% O and 33% Cr. With the field that a long polar wave brings, the highest frequency in any direction is 928 cm⁻¹.", "By site, the lowest vibration's kinetic energy is 52% O3 and 40% O1."], "on_the_method": {"caveats": ["The static permittivity is too unsure to count as a result. A polar vibration, at 28i cm⁻¹, is too near zero to tell whether the crystal would distort, since for such a vibration a real frequency under 31 cm⁻¹ can't be told from an imaginary one."]}}, "run_times": {"this_calculation": ["Our DFT code, revPBE DFPT Γ-point phonons, permittivity and Born charges with their ground state (28 atoms, 36 k-points): 23 min on 16 vCPUs (Intel Xeon)."]}}